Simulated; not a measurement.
{"formula": "BaCaVF6", "space_group": "P-31c", "property": "magnetic ordering temperature, exchange couplings and magnons", "method": {"name": "r²SCAN+U (U = 1 eV on V) fit to collinear orders' energies, with a classical Monte Carlo", "program": "The DFT code and UppASD 6.0.2", "known_error": "On oxides and fluorides with a U it was mostly too low, and came within a quarter of the measured ordering temperature for 7 of 9 in our first test but only 1 of 11 in a second, where it gave 0.1 to 2 times the measured one, and it was far too high for a ferromagnetic iodide."}, "notes": ["These values belong to the calculated collinear order, which may well not be the real one, and another order would have others.", "The couplings are from the energies of collinear orders, with the relaxed crystal held. 10 runs were made, in cells of up to 36 atoms. The k-meshes have 15 to 32 points.", "The remaining notes are on the crystal's structure and ground state.", "In our tests on five chlorides and bromides, the gap in r²SCAN with a U was up to 1.5 eV too narrow. We have tested no fluoride, whose gap may be several eV too narrow.", "r²SCAN+U can choose the wrong magnetic order, or give one to a crystal that really has none."], "caution": "The crystal's structure or ground state is in some doubt; see the notes after the results.", "values": {"curie_temperature_K": null}, "structure": {"cell": {"a": 5.714, "c": 11.057}, "sites": [["Ba", "2b", 0, 0, 0], ["Ca", "2c", "1/3", "2/3", 0.25], ["V", "2d", "2/3", "1/3", 0.25], ["F", "12i", 0.0205, 0.3722, 0.6445]], "relaxed_in": "r²SCAN+U (U = 1 eV on V)", "starting_structure": "a calculated one from the Alexandria database"}, "ground_state": {"method": "r²SCAN+U", "program": "dft", "energy_above_hull_meV_per_atom": 70, "magnetic_order": "ferromagnetic", "kind_of_order_is_decided_in_this_method": false}, "notes_on_the_results": {"notes": ["They are fitted to E = −Σ J e·e over pairs of unit vectors, so a positive J favours parallel spins. There are 3 couplings, out to 8.6 Å, which take in those of longer bonds. The fit misses the energies by 0.00 meV per spin, where those energies span 0.06 meV per spin. The spins are V 3.0 μB, by the orders' net moments.", "No coupling reaches 0.01 meV, so its spins are as good as free, and there are no values.", "The remaining notes are on the crystal's structure and ground state.", "The magnetic order is undecided, since the lowest states are too close to rank with confidence.", "The gap depends on the order: in r²SCAN+U and on the same k-points, another state, with opposed spins and no net moment, has a gap that is 0.10 eV wider."]}, "run_times": {"this_property": ["r²SCAN+U single point, 3 runs (spin-polarised): from 17 s to 26 s (both of those: 18 atoms, 32 k-points) on 4 vCPUs (AMD EPYC), summing to 67 s.", "r²SCAN+U single point, 7 runs (36 atoms, spin-polarised): from 11 s to 23 s (both of those: 16 k-points) on 16 vCPUs (AMD EPYC), summing to 1.7 min.", "Together these used 32 vCPU-minutes."]}}